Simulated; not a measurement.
{"formula": "Ba2TiVS6", "space_group": "P-3m1", "property": "electronic permittivity and Born charges", "method": {"name": "HSE06 perturbation theory, with the ions held, on the structure from r²SCAN, in its magnetic order and averaged over that order's domains", "program": "dft", "known_error": "In our tests of HSE06 on 15 magnetic insulators, beside four in which it gave no value or didn't finish, the electronic permittivity was typically 6% from the measured one, and no crystal's mean error was much over 10%, except in two compounds of Eu, whose values were 20 and 51% too high."}, "notes": ["The indices and the reflectance, at normal incidence, hold well below the gap and above the vibrations, and the polarisability is by Clausius and Mossotti's relation. A single permittivity is a mean over directions, and the single index and the reflectance follow from the mean electronic permittivity. The principal indices are listed lowest first, and the birefringence is their spread.", "Tensors have x along a and y in the plane of a and b, and a Born tensor is that of the atom at its site's listed position, with a row for each direction of the field.", "The remaining notes are on the crystal's structure and ground state.", "r²SCAN can choose the wrong magnetic order, or give one to a crystal that really has none."], "caution": "Some of these results are doubtful; see the notes after them.", "values": {"electronic_permittivity": 8.72, "refractive_index": 2.95, "principal_refractive_indices": [2.706, 2.706, 3.395], "birefringence": 0.689, "reflectance_below_the_gap": 0.244, "electronic_polarisability_Å3_per_formula_unit": 38.9, "electronic_permittivity_tensor": [[7.32, 0, 0], [0, 7.32, 0], [0, 0, 11.5]], "born_charges_e": [{"site": "Ba", "mean": 3.24, "tensor": [[3.42, 0, 0], [0, 3.42, 0], [0, 0, 2.88]]}, {"site": "Ti", "mean": 5.64, "tensor": [[3.04, 0, 0], [0, 3.04, 0], [0, 0, 10.83]]}, {"site": "V", "mean": 4.81, "tensor": [[3.89, 0, 0], [0, 3.89, 0], [0, 0, 6.64]]}, {"site": "S", "mean": -2.82, "tensor": [[-2.69, 0.68, -0.08], [0.68, -1.9, 0.05], [-0.01, 0, -3.87]]}]}, "structure": {"cell": {"a": 6.783, "c": 5.685}, "sites": [["Ba", "2d", "1/3", "2/3", 0.2565], ["Ti", "1a", 0, 0, 0], ["V", "1b", 0, 0, 0.5], ["S", "6i", 0.1647, 0.8353, 0.7437]], "relaxed_in": "r²SCAN", "starting_structure": "a calculated one from the Materials Project"}, "ground_state": {"method": "r²SCAN", "program": "dft", "energy_above_hull_meV_per_atom": 28, "magnetic_order": "antiferromagnetic", "kind_of_order_is_decided_in_this_method": false}, "notes_on_the_results": {"notes": ["Those differ slightly, which adds to the error of any difference between the runs, and can by itself fail a check.", "The field's first k-mesh was too coarse, so HSE06's response is from a finer one.", "Where the gap without exact exchange is narrow or closed, as it is here, HSE06's electronic permittivity can be far off.", "The structure's stability wasn't tested in HSE06. In r²SCAN+U a vibration at Γ is imaginary, at 124i cm⁻¹.", "The remaining notes are on the crystal's structure and ground state.", "The magnetic order is undecided, since the states that were compared may fill their orbitals differently.", "Calculated moments can open a gap as narrow as this crystal's in one that is really a metal, as r²SCAN's do in TaSe₂, though a real gap may also be wider."]}, "run_times": {"this_property": ["HSE06 single point (20 atoms, 24 k-points, spin-polarised): 85 s on 16 vCPUs (AMD EPYC).", "HSE06 DFPT permittivity and Born charges with their ground state (20 atoms, 24 k-points, spin-polarised): 96 min on 32 vCPUs (AMD EPYC).", "PBEsol+U single point, 12 runs (20 atoms, spin-polarised): from 16 s (18 k-points, light settings) to 45 s (24 k-points) on 4 vCPUs (AMD EPYC), summing to 5.8 min.", "PBEsol+U single point (20 atoms, 96 k-points, spin-polarised): 20 s on 16 vCPUs (AMD EPYC).", "PBEsol+U search for the lowest filling of the orbitals, 2 runs (20 atoms, 12 k-points, spin-polarised, light settings): 15 s to 2.5 min each on 4 vCPUs (AMD EPYC).", "PBEsol+U single point with band energies, 2 runs (20 atoms, 96 k-points, spin-polarised): 19 s (bands at 6 k-points) and 37 s (bands at 78 k-points) on 16 vCPUs (AMD EPYC).", "HSE06 DFPT permittivity and Born charges with their ground state (20 atoms, 75 k-points, further k-points of its own for the field's response, spin-polarised): 56 min on 32 vCPUs (AMD EPYC).", "Together these used 82 vCPU-hours."]}}